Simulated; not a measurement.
{"formula": "Sr2Ir4Sn3Ge", "space_group": "P-4m2", "property": "orbital make-up of the electronic states", "method": {"name": "r²SCAN, with Löwdin's projections of the states", "program": "our DFT code", "known_error": "In our tests on 61 crystals, our DFT code and VASP agreed within 0.05 eV on a centre and 1 point on a share nine times in ten, but another choice of orbitals often changes a share by 10 to 60% of itself, and typically moves a centre by 0.1 eV, or by 0.3 for an early metal's d and 0.7 for a metal's p."}, "notes": ["Our DFT code projects the states on free atoms' orbitals, made orthogonal by Löwdin's method, and our own script averages over energy, so counts and shares are approximate.", "A shell's centre is the mean energy of the middle 80% of its filled states, over all its element's atoms, and its marks are the means around their 10% and 90% points. Its count includes its share of the bonds, so a formally empty shell has one too.", "Energies are from the Fermi level, and states are counted down to −12 eV, or −17 for Sn 5s, Sn 5p, Ge 4s and Ge 4p. A shell may have gaps between its marks, so its centre is a mean and needn't be a level. Weight in a distant band can pull a mark far out, and the centre too.", "Densities of states are of both spins, and are converged to about 5%, except beside narrow peaks and in dips. Those at the Fermi level are averaged over about 0.1 eV, so beside a steep edge they take in its tail.", "The rest of the states lies in shells that aren't named, such as most elements' outer s, or in no orbital, as between the atoms. Most metals' empty p shells aren't projected on, so their neighbours' counts and shares take in part of that weight.", "The empty d shell of Sr is projected on for the shares, and not for the counts.", "The d shell of Sr is wide enough to take in part of the neighbours' states, so its weight at the Fermi level can be too high.", "These states are calculated without spin–orbit coupling, which would split Ir 5d and Sn 5p."], "structure": {"cell": {"a": 4.462, "c": 10.794}, "sites": [["Sr", "2g", 0, 0.5, 0.2502], ["Ir", "1a", 0, 0, 0], ["Ir", "1b", 0.5, 0.5, 0], ["Ir", "2g", 0, 0.5, 0.6223], ["Sn", "1c", 0.5, 0.5, 0.5], ["Sn", "2g", 0, 0.5, 0.8692], ["Ge", "1d", 0, 0, 0.5]], "relaxed_in": "r²SCAN", "starting_structure": "a calculated one from the Alexandria database"}, "values": {"filled_shells": {"Ir 5d": {"electrons_per_atom": 8.3, "centre_eV": -2.57, "lower_mark_eV": -4.5, "upper_mark_eV": -1.2}, "Sn 5s": {"electrons_per_atom": 1.5, "centre_eV": -8.07, "lower_mark_eV": -9.7, "upper_mark_eV": -3.1}, "Sn 5p": {"electrons_per_atom": 2.8, "centre_eV": -3.52, "lower_mark_eV": -5.8, "upper_mark_eV": -0.8}, "Ge 4s": {"electrons_per_atom": 1.5, "centre_eV": -8.9, "lower_mark_eV": -10.7, "upper_mark_eV": -3.5}, "Ge 4p": {"electrons_per_atom": 2.8, "centre_eV": -3.61, "lower_mark_eV": -6.8, "upper_mark_eV": -0.6}}, "states_at_the_fermi_level_per_eV_per_atom": 0.46, "mean_states_per_eV_per_atom_in_ranges_from_the_fermi_level": {"−1.5 to 0 eV": 0.55, "−0.3 to 0 eV": 0.45, "0 to 0.3 eV": 0.52, "0 to 1.5 eV": 0.49}, "shares_at_the_fermi_level_percent": {"Ir 5d": 39, "Sn 5p": 21, "Sr 4d": 16, "Ge 4p": 11, "Sn 5s": 4, "Ge 4s": 1, "the rest": 8}, "states_at_the_fermi_level_per_eV_per_atom_of_its_element": {"Sr 4d": 0.36, "Ir 5d": 0.44, "Sn 5s": 0.056, "Sn 5p": 0.33, "Ge 4s": 0.047, "Ge 4p": 0.49}}, "ground_state": {"method": "r²SCAN", "program": "our DFT code", "energy_above_hull_meV_per_atom": 54, "magnetic_order": "none"}, "notes_on_the_results": {"notes": ["Within 1.5 eV of the Fermi level the density of states, per eV and atom and averaged over about 0.1 eV, is highest (1.01) at the lower end of that range. Within 1.5 eV of the Fermi level it is lowest (0.39) at +0.65 eV."]}, "run_times": {"this_property": ["Our DFT code, r²SCAN single point with density of states, 2 runs (10 atoms, 256 k-points, 1,350-point k-mesh for the density of states): 39 s each on 16 vCPUs (AMD EPYC).", "Of these, the runs added for the analysis of the shells (methods run: r²SCAN) used 10 vCPU-minutes.", "Of these, the runs added for the analysis of the Fermi level (methods run: r²SCAN) used 10 vCPU-minutes.", "A calculation may also rest on runs that weren't added for it."]}}